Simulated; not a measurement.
{"formula": "La2MgNi3Sn4", "space_group": "P-4m2", "property": "orbital make-up of the electronic states", "method": {"name": "r²SCAN, with Löwdin's projections of the states", "program": "our DFT code", "known_error": "In our tests on 61 crystals, our DFT code and VASP agreed within 0.05 eV on a centre and 1 point on a share nine times in ten, but another choice of orbitals often changes a share by 10 to 60% of itself, and typically moves a centre by 0.1 eV, or by 0.3 for an early metal's d and 0.7 for a metal's p."}, "notes": ["Our DFT code projects the states on free atoms' orbitals, made orthogonal by Löwdin's method, and our own script averages over energy, so counts and shares are approximate.", "A shell's centre is the mean energy of the middle 80% of its filled states, over all its element's atoms, and its marks are the means around their 10% and 90% points. Its count includes its share of the bonds, so a formally empty shell has one too.", "Energies are from the Fermi level, and states are counted down to −12 eV, or −17 for La 5d, Sn 5s and Sn 5p. A shell may have gaps between its marks, so its centre is a mean and needn't be a level. Weight in a distant band can pull a mark far out, and the centre too.", "Densities of states are of both spins, and are converged to about 5%, except beside narrow peaks and in dips. Those at the Fermi level are averaged over about 0.1 eV, so beside a steep edge they take in its tail.", "The rest of the states lies in shells that aren't named, such as most elements' outer s, or in no orbital, as between the atoms. Most metals' empty p shells aren't projected on, so their neighbours' counts and shares take in part of that weight.", "The d shell of La is wide enough to take in part of the neighbours' states, so its weight in the filled states and at the Fermi level can be too high.", "The f shell of La is empty in the free atom, so its count is mixed in from other states, and its weight in the filled states and at the Fermi level depends much on the projection.", "These states are calculated without spin–orbit coupling, which would split Sn 5p."], "values": {"filled_shells": {"La 5d": {"electrons_per_atom": 2.3, "centre_eV": -2.26, "lower_mark_eV": -6.8, "upper_mark_eV": -0.4}, "La 4f": {"electrons_per_atom": 0.2, "centre_eV": -1.47, "lower_mark_eV": -4.3, "upper_mark_eV": -0.2}, "Ni 3d": {"electrons_per_atom": 8.9, "centre_eV": -1.66, "lower_mark_eV": -2.8, "upper_mark_eV": -0.8}, "Sn 5s": {"electrons_per_atom": 1.4, "centre_eV": -7.64, "lower_mark_eV": -9.5, "upper_mark_eV": -3.9}, "Sn 5p": {"electrons_per_atom": 3.0, "centre_eV": -2.67, "lower_mark_eV": -5.5, "upper_mark_eV": -0.7}}, "states_at_the_fermi_level_per_eV_per_atom": 0.46, "mean_states_per_eV_per_atom_in_ranges_from_the_fermi_level": {"−1.5 to 0 eV": 1.07, "−0.3 to 0 eV": 0.51, "0 to 0.3 eV": 0.46, "0 to 1.5 eV": 0.36}, "shares_at_the_fermi_level_percent": {"Ni 3d": 35, "Sn 5p": 28, "La 5d": 24, "La 4f": 4, "Sn 5s": 3, "the rest": 7}, "states_at_the_fermi_level_per_eV_per_atom_of_its_element": {"La 5d": 0.56, "La 4f": 0.089, "Ni 3d": 0.54, "Sn 5s": 0.035, "Sn 5p": 0.32}}, "structure": {"cell": {"a": 4.462, "c": 10.828}, "sites": [["La", "2g", 0, 0.5, 0.2584], ["Mg", "1a", 0, 0, 0], ["Ni", "1b", 0.5, 0.5, 0], ["Ni", "2g", 0, 0.5, 0.6188], ["Sn", "1c", 0.5, 0.5, 0.5], ["Sn", "1d", 0, 0, 0.5], ["Sn", "2g", 0, 0.5, 0.8528]], "relaxed_in": "r²SCAN", "starting_structure": "a calculated one from the Alexandria database"}, "ground_state": {"method": "r²SCAN", "program": "our DFT code", "energy_above_hull_meV_per_atom": 38, "magnetic_order": "none"}, "notes_on_the_results": {"notes": ["Within 1.5 eV of the Fermi level the density of states, per eV and atom and averaged over about 0.1 eV, is highest (2.05) at the lower end of that range. Within 1.5 eV of the Fermi level it is lowest (0.21) at +1.05 eV."]}, "run_times": {"this_property": ["Our DFT code, r²SCAN single point with density of states (10 atoms, 256 k-points, 1,350-point k-mesh for the density of states): 32 s on 16 vCPUs (AMD EPYC)."]}}